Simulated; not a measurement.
{"formula": "Mn2FeAl", "space_group": "Pmmm", "property": "optical response and colour of a metal", "method": {"name": "r²SCAN", "program": "dft", "known_error": "In our tests on 21 metals, its reflectance near 633 nm missed the measured one by 4 percentage points in the median, but by 19 to 28 in copper, TiN and AuAl₂, and in an earlier test by 38 in VN."}, "notes": ["The spectrum is that of independent particles, without local fields or spin–orbit coupling. The free electrons' damping isn't calculated, but taken as 0.1 eV. The transitions between bands are smeared by 0.1 eV, and their lifetimes, which would smooth peaks and dips, are left out.", "A reflectance is a flat surface's at normal incidence, and the colour is that of its mirror reflection in daylight. They and ε are means over polarisations. The film is free-standing and has that mean ε, and the sunlight is AM1.5G. The sphere is far smaller than the wavelength, and a value for a range is a mean over photon energy.", "These are the figures of the magnetic order that is given, and can change much with that order. The plasma energy and colour can be far off if the moments are false. Its magnetic order, with its orbitals, has less symmetry than the structure, and so adds to any difference between polarisations. Domains, or warmth, would average that part out.", "The lowest plasmon is taken as the first energy at which ε₁ rises through zero with an ε₂ under 2, or under 5 if that zero is sharp. The strongest peak of energy loss can lie far higher. Over 8 eV ε₁ often grazes zero, so the plasmon can be many eV wide, and another zero could have counted. Its energy hasn't been tested against measurement.", "The remaining notes are on the crystal's structure and ground state.", "r²SCAN puts the magnetic metals Cr, Fe and Co too low in energy beside many of their compounds, so one that has been made can seem unstable, most of all where that element is among its competing phases.", "r²SCAN can give a metal moments that are too large, or that the real one lacks, and can choose the wrong order.", "r²SCAN's large moments on Mn made several metals' volumes over 5% too large in our tests."], "caution": "The crystal's structure or ground state is in some doubt; see the notes after the results.", "values": {"unscreened_plasma_energy_of_free_electrons_eV": 2.36, "least_unscreened_plasma_energy_over_polarisations_eV": 1.31, "polarisation_of_plasmon_and_onset": "along a", "lowest_plasmon_eV": 17.96, "interband_onset_eV": null, "reflectance_percent": {"450 nm": 52, "550 nm": 55, "633 nm": 58, "650 nm": 59}, "permittivity_at_633_nm": {"ε1": -2.1, "ε2": 23}, "interband_ε2": {"0.5 eV": 78, "0.75 eV": 54, "1 eV": 39, "1.25 eV": 36, "1.5 eV": 35, "2 eV": 22, "3 eV": 14, "5 eV": 7.4}, "plasmonic_quality_−ε1/ε2_at_633_nm": 0.09, "colour_CIELAB": {"L*": 80, "a*": 1, "b*": 3, "C*": 3}, "sunlight_absorbed_by_an_opaque_piece_percent": 41, "daylight_through_a_10_nm_film_percent": 22, "width_of_hyperbolic_range_eV": 0.0, "absorption_of_a_small_sphere_in_water_um2_per_um3": {"400 to 700 nm": 15, "700 to 1350 nm": 4.1}, "mean_interband_ε2_from_800_to_2500_nm": 46}, "structure": {"cell": {"a": 3.786, "b": 3.852, "c": 3.643}, "sites": [["Mn", "1a", 0, 0, 0], ["Mn", "1f", 0.5, 0.5, 0], ["Fe", "1d", 0.5, 0, 0.5], ["Al", "1g", 0, 0.5, 0.5]], "relaxed_in": "r²SCAN", "starting_structure": "a calculated one from the Alexandria database"}, "ground_state": {"method": "r²SCAN", "program": "dft", "energy_above_hull_meV_per_atom": 29, "magnetic_order": "antiferromagnetic"}, "notes_on_the_results": {"notes": ["The free electrons' plasma energy is 2.36 eV (2.7 along a, 1.3 along b and 2.7 along c). The plasmon is given for light polarised along a, where the crystal conducts best. That polarisation's ε₁ first rises through zero at 0.50 eV, but with an ε₂ of 61 that is too damped to count as a plasmon. The lowest zero that is sharp, or has little loss, is the plasmon at 17.96 eV.", "Up to 8 eV, the mean ε₂ of the transitions between bands has a local peak of 7.5 at 6.1 eV. For light polarised along a, the ε₂ of the transitions between bands is already over 1 at 0.3 eV, the lowest energy that is looked at, so no onset is given. A clear window, in which it stays under 1 just above the plasmon, is looked for only where the plasmon lies under 5 eV.", "At 633 nm, by axis, ε is 0.17 + 23i along a, −7.2 + 21i along b and 0.58 + 24i along c. Depending on the polarisation, it reflects 56% along a, 62% along b and 57% along c, a contrast of 6 points.", "The absorption of a small sphere of it in water has no strong, clear peak between 0.5 and 5 eV, but rises to 66 μm² per μm³ by 5 eV. The sphere's plasmon needs ε₁ near −3.5 and a small ε₂.", "From 1.50 eV to 2.07 eV, ε₁ is negative for one polarisation and positive for another, and that is the widest of several such stretches. But to count as hyperbolic it has to be larger in size than ε₂ in both, and no such range is 0.05 eV wide. Within that stretch it comes nearest at 1.64 eV, where ε is −0.82 + 28i along a, −8.6 + 36i along b and 1.8 + 27i along c.", "The remaining notes are on the crystal's structure and ground state.", "The crystal's relaxation moved far from the starting structure.", "The crystal's structure is within 0.1 Å of space group P4/mmm.", "In its magnetic order, a distortion shifts atoms by up to 0.07 Å, which is averaged out in the structure that is given."]}, "run_times": {"this_property": ["r²SCAN single point with independent-particle optics (8 atoms, 880 k-points, 64 empty bands, k·p interpolation between the k-points, spin-polarised): 26 min on 16 vCPUs (AMD EPYC)."]}}